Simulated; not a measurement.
{"formula": "Rb3SiF7", "space_group": "P4/mbm", "property": "Seebeck coefficient against doping and temperature", "of": {"carriers": "holes"}, "method": {"name": "Boltzmann equation at a constant relaxation time, on HSE06's bands with spin–orbit coupling, as our own script fitted them to its levels and r²SCAN's", "program": "The DFT code and BoltzTraP2 26.3.1", "known_error": "In our only tests with gaps over 1 eV in r²SCAN, on three oxides and TiCoSb, whose gaps reach 2.2 eV, it fell short of all 14 measured coefficients, typically by a third."}, "notes": ["BoltzTraP2 interpolated the bands from 104 k-points that symmetry leaves distinct, and misses further points near the edges by about 1 meV.", "Each mass is that of one parabolic band with as many holes and the same conductivity or Seebeck coefficient.", "The values without an axis are for grains of all orientations side by side.", "While one sign of carrier conducts, the coefficient depends on how the relaxation time changes with energy, and not on its length. The second set of values has scattering in proportion to the density of states, which in doped crystals missed measurements by more, nearly always falling short, and sometimes had the wrong sign.", "Doping only moves the Fermi level in the static crystal's bands, which is crude at 10²¹ per cm³. Phonon drag and polarons are left out, and whether the crystal can be so doped or so heated isn't calculated.", "The remaining notes are on the crystal's structure and ground state.", "The gap of a halide in r²SCAN is typically 25 to 35% too narrow, by our tests."], "caution": "Some of these results are doubtful; see the notes after them.", "structure": {"cell": {"a": 7.882, "c": 5.816}, "sites": [["Rb", "2a", 0, 0, 0], ["Rb", "4h", 0.1926, 0.6926, 0.5], ["Si", "2d", 0, 0.5, 0], ["F", "2b", 0, 0, 0.5], ["F", "4g", 0.1519, 0.6519, 0], ["F", "8k", 0.3929, 0.8929, 0.2076]], "relaxed_in": "r²SCAN", "starting_structure": "a measured one from the Crystallography Open Database"}, "values": {"net_doping_per_cm3": [1e+18, 1e+19, 1e+20, 1e+21], "seebeck_coefficient_microvolt_per_K": {"300 K": [834, 636, 437, 240], "600 K": [872, 673, 475, 275], "900 K": [884, 686, 487, 286]}, "seebeck_coefficient_with_scattering_by_density_of_states_microvolt_per_K": {"300 K": [816, 618, 421, 237], "600 K": [882, 684, 485, 287], "900 K": [894, 696, 497, 297]}, "seebeck_coefficient_by_axis_microvolt_per_K": {"a": {"300 K": [819, 621, 422, 224], "600 K": [855, 657, 458, 258], "900 K": [870, 671, 473, 272]}, "c": {"300 K": [932, 734, 535, 331], "600 K": [925, 726, 528, 325], "900 K": [919, 720, 521, 320]}}, "conductivity_over_relaxation_time_1e18_per_ohm_m_s": {"300 K": [0.0048, 0.048, 0.48, 4.8], "600 K": [0.0043, 0.043, 0.43, 4.2], "900 K": [0.0037, 0.037, 0.37, 3.7]}, "conductivity_over_relaxation_time_by_axis_1e18_per_ohm_m_s": {"a": {"300 K": [0.0063, 0.063, 0.63, 6.1], "600 K": [0.0049, 0.049, 0.49, 4.7], "900 K": [0.004, 0.04, 0.4, 3.8]}, "c": {"300 K": [0.0019, 0.019, 0.19, 2.1], "600 K": [0.003, 0.03, 0.31, 3.2], "900 K": [0.0033, 0.033, 0.33, 3.3]}}, "fermi_level_below_the_valence_band_top_eV": {"300 K": [-0.19, -0.13, -0.07, 0.0], "600 K": [-0.42, -0.3, -0.19, -0.06], "900 K": [-0.67, -0.49, -0.31, -0.13]}, "conductivity_mass_in_electron_masses": {"300 K": [5.8, 5.8, 5.8, 5.9], "600 K": [6.6, 6.6, 6.6, 6.7], "900 K": [7.6, 7.6, 7.6, 7.7]}, "seebeck_mass_in_electron_masses": {"300 K": [14, 14, 14, 13], "600 K": [9.4, 9.3, 9.3, 8.9], "900 K": [6.9, 6.9, 6.8, 6.6]}, "highest_power_factor_over_relaxation_time_1e10_W_per_m_K2_s": {"300 K": 27, "600 K": 32, "900 K": 30}, "doping_at_that_power_factor_per_cm3": {"300 K": 1e+21, "600 K": 1e+21, "900 K": 1e+21}, "seebeck_coefficient_at_that_power_factor_microvolt_per_K": {"300 K": 240, "600 K": 275, "900 K": 286}, "gap_of_these_bands_eV": 8.04}, "ground_state": {"method": "r²SCAN", "program": "dft", "energy_above_hull_meV_per_atom": 0, "magnetic_order": "none"}, "notes_on_the_results": {"notes": ["The holes are so heavy that they may hop rather than move in bands, which the calculation assumes.", "The bands are r²SCAN's, corrected by a fit to HSE06's own levels at 36 k-points. Near the edges the fit misses a point that is left out of it by about 1 meV, on average.", "The bands have a gap of 8.04 eV, against a gap of 6.81 eV in r²SCAN with spin–orbit coupling.", "Within 0.3 eV of their top, the valence bands have maxima at Γ (one valley), at Γ (one valley, 0.02 eV lower), at M (one valley, 0.03 eV lower), at Γ (one valley, 0.06 eV lower) and further off at other points. Valleys with a barrier of under 15 meV between them count as one.", "The highest power factor is sought among the dopings of 10¹⁷ to 10²¹ per cm³ that give the coefficient the carriers' own sign, and leave the Fermi level within 0.5 eV of the gap. At 300, 600 and 900 K it is still rising at one of those limits."]}, "run_times": {"this_property": ["r²SCAN+SOC single point with band energies, 4 runs (22 atoms, 24 k-points): from 20 s (bands at 6 k-points) to 58 s (bands at 37 k-points) on 16 vCPUs (Intel Xeon), summing to 2.6 min.", "Gaussian-process model of a hybrid's correction to the bands, 3 runs: 1 s each on 4 vCPUs (AMD EPYC), summing to 3 s.", "HSE06+SOC single point with band energies, 5 runs (22 atoms, 3×3×3 k-mesh, bands at 6 k-points, light settings): 39 s to 2.5 min each on 32 vCPUs, summing to 9.4 min.", "BoltzTraP2, band interpolation and Boltzmann transport (22 atoms, 8 bands, 104 irreducible k-points): 2 s on 4 vCPUs (AMD EPYC).", "BoltzTraP2, band interpolation and search for valleys (22 atoms, 8 bands, 104 irreducible k-points): 1 s on 4 vCPUs (AMD EPYC).", "Together these used 5.7 vCPU-hours."]}}